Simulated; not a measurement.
{"formula": "ScWN3", "space_group": "R3c", "property": "point defect", "of": {"defect": "Zr on Sc's site"}, "method": {"name": "r²SCAN supercell at one k-point, searched from several starting structures in PBEsol, relaxed in VASP, given its energies by single points in our DFT code, corrected for its size, and set against HSE06's band edges", "program": "VASP 6.6.1 for the supercells' structures, with our DFT code for their energies, our DFT code for the band edges and the permittivity, and pydefect 0.10.1 for the correction", "known_error": "Twenty donors' levels were 0.15 eV from measured ones on average, but the seven deeper than 0.1 eV were 0.4 off and the worst 1.4; formation energies were 0.5 eV off for Schottky and Frenkel pairs, nearly all in halides, and a like calculation of neutral oxygen vacancies was 0.8 eV off. All those tests but the oxygen vacancies' had VASP's energies for the supercells, and not our DFT code's. The cells weren't relaxed again in our DFT code, which would usually change the energies only slightly."}, "notes": ["Charges from +1 to −1 were calculated, in a supercell of 80 atoms whose images lie 10.6 Å apart. There, at one mean-value k-point, away from Γ, VASP relaxed ten defect structures with PBEsol, and then, with r²SCAN, the best at each charge that the defect held. A relaxation stops, often at its first step in the second functional, once it is predicted to gain under 4 meV more in the first or 8 meV in the second, and that gain is counted. One that runs out of steps may have up to 50 meV left. The size correction (after Kumagai and Oba) uses a static permittivity of 23 to 90 by axis.", "The remaining notes are on the crystal's structure and ground state.", "The gap in r²SCAN is typically 20 to 30% too narrow, by our tests.", "With spin–orbit coupling a gap in r²SCAN is usually too narrow, so it needn't be nearer the real one than the gap without."], "caution": "Some of these results are doubtful; see the notes after them.", "structure": {"cell": {"a": 5.318, "c": 14.16}, "sites": [["Sc", "6a", 0, 0, 0], ["W", "6a", 0, 0, 0.2207], ["N", "18b", 0.0545, 0.3402, 0.2782]], "relaxed_in": "r²SCAN", "starting_structure": "a calculated one from the Alexandria database"}, "values": {"host_band_gap_eV": 2.44, "stable_charges": [1, 0], "further_charges_may_be_stable": true, "transition_levels": [{"charges": "+1/0", "above_valence_band_eV": 2.44, "below_conduction_band_eV": 0.0, "kind": "shallow donor"}], "formation_energy_with_fermi_level_at_valence_band_top_eV": {"+1": -1.93, "0": 0.5}, "formation_energy_with_fermi_level_in_mid_gap_eV": -0.71, "growth_for_these_energies": {"chemical_potentials_from_elements_at_0_K_eV": {"Zr": -4.34, "Sc": -4.36}, "in_equilibrium_with": ["the phases into which the crystal would decompose, in its place", "solid ScN from the Materials Project", "solid Sc₅ZrN₆ from Alexandria"]}}, "ground_state": {"method": "r²SCAN", "program": "our DFT code", "energy_above_hull_meV_per_atom": 49, "magnetic_order": "none"}, "notes_on_the_results": {"notes": ["Aligned by the mean electrostatic potential, HSE06's valence-band top lies 0.42 eV below r²SCAN's, and its conduction-band bottom 0.27 eV above r²SCAN's, whose gap is 1.75 eV with the supercell's settings. These values leave out spin–orbit coupling, which narrows the ground state's gap by 0.11 eV. Unless it is said below, a deep level stays put while those edges move, so its depth changes by that edge's shift.", "The formation energies and levels are from single points in our DFT code with r²SCAN, at the same k-point, on the structures that VASP relaxed: the perfect cell's and the defect's at a charge of +1. The elements' energies are our DFT code's too, as the chemical potentials are. The structures, the spins, the orbitals that decide which states count and the band masses are VASP's. So are r²SCAN's own gap and band edges above.", "The level (+1/0) is shallow: no deeper state of its electron was found by a search that began in PBEsol, and a hydrogen-like model with a calculated band mass of 0.6 free-electron masses binds it by under 0.01 eV.", "At a charge of +1, it has 6 N at 2.15 to 2.29 Å, where Sc had 6 N at 2.19 to 2.27 Å.", "By these energies the crystal can't form from N₂ at 1000 K and 1 bar (−1.03 eV for N), so, of the growths that its competing phases allow, the one that needs the least of that gas is taken, whether or not it is the best. These energies put the crystal 48 meV per atom above its competing phases of other formulas, so it is taken as level with them, which narrows the chemical potentials' range or fixes them.", "Where Zr has a partly filled d or f shell, its levels are less sure, since r²SCAN misplaces such a shell. At a charge of −1 the extra electrons spread widely from each of the search's usual starting structures that settled in PBEsol, whose conduction band lies too low. So four distorted starting structures were relaxed again at a k-point where that band lies 0.39 eV higher. None gave a settled structure with those electrons localised in the gap. A DX centre isn't ruled out.", "With the Fermi level less than 1.93 eV above the valence-band top its energy is below zero, so it would form until it had pushed the Fermi level back.", "Only the nearest neighbours are listed, so longer bonds may be left out. HSE06 often makes so wide a gap too narrow, by a few tenths of an eV or, in the widest, by over 2 eV, so levels may lie further from one edge or both than is given, and one just inside the true gap may be missed. The edges' error also passes into the formation energies of charged states, and of those with a shallow or localised carrier."]}, "run_times": {"this_property": ["Our DFT code, r²SCAN single point (10 atoms, 108 k-points): 9 s on 4 vCPUs (AMD EPYC).", "Our DFT code, HSE06 single point with band energies (10 atoms, 108 k-points, bands at 4 k-points): 41 s on 16 vCPUs (AMD EPYC).", "Our DFT code, r²SCAN single point with band energies (10 atoms, 196 k-points, bands at 4 k-points): 10 s on 4 vCPUs (AMD EPYC).", "Our DFT code, r²SCAN DFPT Γ-point phonons, permittivity and Born charges with their ground state (10 atoms, 5×5×5 k-mesh, further k-points of its own for the field's response): 23 s on 16 vCPUs (AMD EPYC).", "pydefect, finite-size charge corrections, 9 runs: 2 to 3 s each on 4 vCPUs (Intel Xeon), summing to 19 s.", "Our DFT code, r²SCAN single point, 2 runs (80 atoms, 1 k-point): 29 s and 31 s (charged cell) on 4 vCPUs (Intel Xeon).", "Its runs, timed or not, include those on the perfect crystal, and any on an element, but not those behind its hull of competing phases."]}}